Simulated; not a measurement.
{"step": "HCHO* → CH2* + O*", "covered_by": "CO*, 14 in the cell, or 12.5 a nm²", "face": "Mo(110)", "about": "Part of a network of reactions for the thermal atomic layer deposition of Mo on itself. The slab was cut from the crystal at rev-vdW-DF2's lattice (a = 3.149 Å), and is 6.7 Å thick, with its lowest 50% of atoms held. In rev-vdW-DF2's tests of this slab with Cl, CO and an adatom, a finer k-mesh than the energies' moved an energy of adsorption by up to 0.03 eV (1.5%), a wider cell (where the site was the same) by 0.02 eV (0.8%), and more held layers by 0.02 eV (0.9%), where the percentages are of those energies' mean size. ", "method": "Plane-wave PAW DFT in our DFT code. rev-vdW-DF2 made the structures and vibrations, from starts that learned potentials proposed, and r²SCAN+rVV10, optB88-vdW and RPBE are single points on those structures. optB88-vdW is close kin to rev-vdW-DF2, so their agreement shows little. RPBE has no dispersion, so it binds large fragments too weakly, to the slab and to each other. A star marks what is adsorbed. Energies are electronic, with no zero-point energy unless they say so. PET-MAD ran with D3 dispersion. The slab is Mo64, with its lowest 32 atoms held, in a cell of 1.12 nm² by 22.5 Å, with a dipole correction. Its k-mesh is 2×2 shifted for structures and 3×3 for energies, which are extrapolated from a Gaussian smearing of 0.2 eV. Each energy had a search for lower electronic states. rev-vdW-DF2's also tested for a magnet, and the other methods have spin only where it found one. In a bond or a structure the slab's atoms are marked (s) and the layer's (l), and z is from the slab's highest atom under the layer alone. Atoms count as bonded within 1.22 times the sum of their covalent radii plus 0.1 Å, and hollows of different stacking aren't told apart. Wavenumbers are with the slab held still, so by the reduced mass the stretch of a bond to one of its atoms is too low, by up to about half where that atom is much the lighter. The layer is held still too, so the stretch of a heavy atom's bond to one of its light atoms can be several times too low. The layer's copies are spectators, and whatever the equation names is added to them. Every structure has that same count, which stay whole on the slab but are arranged anew, and its energy is taken against the layer alone, as its own search arranged it, which needn't be the lowest way. What is added can squeeze the spectators into the rest of a small cell, which can cost more than on a wide face at this coverage. Only a metal atom that is added, bare or in a complex, may bond to spectators, and not if one of its ligands is their like. Any other bond to one counts as another species, and so as another step. Whether such a layer would form, or last at a process's temperature, isn't tested here. Each reactant and product is at its lowest found, in a cell of its own with the whole layer.", "the_layer_alone_in_rev-vdW-DF2": {"copies_by_their_bonds": {"C to 1 Mo": 6, "C to 2 Mo": 4, "C to 3 Mo": 4}}, "search": "The learned potential PET-MAD began 18 scans and 40 guesses with the bonds half made, tried tops in 96 further arrangements of the spectators, and refined the lowest. DFT tried 3 of its lowest paths, and a lower one may exist. Moves between sites, of the spectators too, are taken to be faster than the step.", "known_errors": ["Against 15 barriers of small molecules on Ru, Rh, Ir and NiAl, derived from measurements (three are those of functionals that match molecular beams, one of them RPBE), the mean absolute error was 0.41 eV (46% of the mean size) in rev-vdW-DF2, 0.50 (55%) in r²SCAN+rVV10, 0.35 (39%) in optB88-vdW and 0.16 (18%) in RPBE. On average rev-vdW-DF2 put the 7 from the gas 0.56 eV (77%) too low, the 5 splittings on the surface 0.29 eV (31%) too low and the 3 recombinations 0.28 eV (22%) too high. In rev-vdW-DF2, 29 differences between them of over 0.2 eV (0.87 on average) were 58% off, and 86% had the right sign. So rev-vdW-DF2 missed our pass mark (0.2 eV and 25%, with differences under 50% off and 85% right in sign). RPBE met it. Trends between faces are barely tested. No measured case had a halogen, a precursor or a large ligand, or was on Mo or a silicide.", "That check is of clean faces. Among spectators only two values were checked, water's binding among O on Ru and CO's barrier to burning among O on Rh (with 0.44 of a layer, against the measured 0.5), and the mean absolute error was 0.18 eV (20% of the mean size) in rev-vdW-DF2, 0.33 (37%) in r²SCAN+rVV10, 0.18 (21%) in optB88-vdW and 0.27 (30%) in RPBE. These are too few for a pass.", "A lower arrangement may exist. A fragment that is no step's reactant has seldom had such a start.", "Of 161 random states and tops on covered faces, a search twice as long from another seed found one lower by over 0.1 eV for 29 (18%), by 1.12 eV at most, and only a higher one for 25. It found one for 1 of the 2 that had none.", "In 14 random cases with no spin in the narrower cells, VASP's r²SCAN+rVV10 gave the saddles' heights over their two ends within 0.008 eV of this program's on average (1.0% of their mean size), and 0.04 eV at worst."], "outcome": "The top is a saddle that was converged on DFT's forces, with a negative curvature along its mode. DFT relaxations from its two sides gave the structures before and after it. Those could stop at 0.05 eV/Å, so either may be a shelf and no true minimum.", "top_above_the_reactants_eV": {"covered": {"rev-vdW-DF2": 0.93, "r²SCAN+rVV10": 0.97, "optB88-vdW": 0.96, "RPBE": 1.0, "range": "0.07 eV, 7% of their mean size (0.04 eV without RPBE)"}, "clean": {"rev-vdW-DF2": 0.41, "r²SCAN+rVV10": 0.47, "optB88-vdW": 0.39, "RPBE": 0.42}}, "top_above_the_free_molecule_eV": {"covered": {"rev-vdW-DF2": -0.08, "r²SCAN+rVV10": -0.54, "optB88-vdW": 0.15, "RPBE": 1.71, "range": "2.25 eV, 363% of their mean size (0.69 eV without RPBE)", "signs": "differ"}, "clean": {"rev-vdW-DF2": -1.98, "r²SCAN+rVV10": -2.21, "optB88-vdW": -1.94, "RPBE": -1.14}}, "top_above_the_products_eV": {"covered": {"rev-vdW-DF2": 2.23, "r²SCAN+rVV10": 2.63, "optB88-vdW": 2.08, "RPBE": 2.03, "range": "0.60 eV, 27% of their mean size (0.55 eV without RPBE)"}, "clean": {"rev-vdW-DF2": 1.94, "r²SCAN+rVV10": 2.12, "optB88-vdW": 1.93, "RPBE": 1.92}}, "reaction_energy_eV": {"covered": {"rev-vdW-DF2": -1.3, "r²SCAN+rVV10": -1.66, "optB88-vdW": -1.12, "RPBE": -1.03, "range": "0.63 eV, 49% of their mean size (0.54 eV without RPBE)", "signs": "agree"}, "clean": {"rev-vdW-DF2": -1.52, "r²SCAN+rVV10": -1.65, "optB88-vdW": -1.54, "RPBE": -1.5}}, "rise_of_the_top_from_the_clean_face_eV": {"rev-vdW-DF2": 1.9, "r²SCAN+rVV10": 1.68, "optB88-vdW": 2.09, "RPBE": 2.85, "range": "1.17 eV, 55% of their mean size (0.41 eV without RPBE)", "signs": "agree"}, "rates": {"about": "By transition-state theory, at kT/h over the highest in free energy of the top and the two sides, with no tunnelling, diffusion or count of equivalent paths. Where two fragments meet, a constant is per site, and is to be multiplied by both coverages. The adsorbate's atoms vibrate harmonically on a rigid slab, with imaginary modes and those under 50 cm⁻¹ raised to that, which understates the entropy of what is loosely bound. They leave out the layer's own vibrations and the entropy of its arrangements.", "°C": [200, 300, 400], "forward": {"rev-vdW-DF2_zero_point_change_to_the_top_eV": -0.1, "rev-vdW-DF2_prefactor_over_the_top_at_300_°C_per_s": "1.4e+13", "log10_rate_constant_per_s": {"rev-vdW-DF2": [4.2, 5.9, 7.0], "r²SCAN+rVV10": [3.8, 5.5, 6.7], "optB88-vdW": [4.0, 5.6, 6.8], "RPBE": [3.5, 5.3, 6.5], "range": [0.7, 0.6, 0.5], "range_without_RPBE": [0.4, 0.4, 0.3]}}, "backward": {"rev-vdW-DF2_zero_point_change_to_the_top_eV": 0.0, "rev-vdW-DF2_prefactor_over_the_top_at_300_°C_per_s": "1.3e+13", "log10_rate_constant_per_s": {"rev-vdW-DF2": [-10.7, -6.5, -3.5], "r²SCAN+rVV10": [-15.0, -10.0, -6.5], "optB88-vdW": [-9.1, -5.1, -2.4], "RPBE": [-8.5, -4.7, -2.0], "range": [6.5, 5.3, 4.5], "range_without_RPBE": [5.9, 4.9, 4.1]}}, "from_the_gas": {"about": "Of an ideal gas that is trapped at every collision, and then either leaves or takes this step, on 15 sites a nm². It assumes a free way to where the path begins, which may be a ready hole in the layer, so the real chance may be orders of magnitude lower.", "collisions_per_site_and_s_at_10_Pa": [15000.0, 13000.0, 12000.0], "log10_chance_per_collision_if_the_way_in_is_free": {"rev-vdW-DF2": [-3.9, -3.9, -3.9], "r²SCAN+rVV10": [0.0, -0.3, -0.6], "optB88-vdW": [-6.3, -5.9, -5.6], "RPBE": [-22.9, -19.6, -17.3], "range": [22.9, 19.3, 16.7], "range_without_RPBE": [6.3, 5.6, 5.0]}}}, "in_rev-vdW-DF2": {"apart": {"HCHO*": "C to 1 Mo; O to 3 Mo", "CH2*": "C to 3 Mo; H to 1 Mo", "O*": "O to 3 Mo"}, "along_the_path": {"before": {"eV_against_the_top_on_the_structures_mesh": -0.73, "parting_C1–O4_Å": 1.43, "bonded": "C to 3 Mo; O to 2 Mo"}, "top": {"eV_against_the_top_on_the_structures_mesh": 0.0, "parting_C1–O4_Å": 1.97, "bonded": "C to 2 Mo; O to 3 Mo"}, "after": {"eV_against_the_top_on_the_structures_mesh": -0.73, "parting_C1–O4_Å": 2.51, "bonded": "C to 2 Mo; O to 3 Mo"}}, "at_the_top": {"bonds_to_the_slab_Å": {"C1–Mo(s)": [2.12, 2.49], "O4–Mo(s)": [1.99, 2.07, 2.25]}, "own_bonds_Å": {"C1–H2": 1.1, "C1–H3": 1.1}, "bader_charge_e": -1.07, "bader_charges_e": {"C1": -0.35, "H2": 0.13, "H3": 0.11, "O4": -0.96}, "work_function_eV": {"the_layer_alone": 6.69, "with_it": 6.86}, "wavenumbers_cm-1": "369i 215 280 362 457 484 595 692 1036 1378 2988 3038", "to_the_nearest_spectators_Å": ["H2–O(l) 2.21", "H3–C(l) 2.41", "O4–C(l) 2.57"], "structure_Å": "C1 0.00 0.00 1.71; H2 -0.55 -0.67 2.38; H3 0.36 0.82 2.35; O4 -1.75 0.71 1.16; Mo(s) 0.83 -0.78 -0.07; Mo(s) -0.17 1.75 -0.05; Mo(s) -1.96 -0.77 -0.17; Mo(s) -2.95 1.84 -0.10; O(l) -2.06 -2.25 2.70; C(l) 1.95 2.50 1.70; C(l) -0.74 3.01 1.66"}}, "notes": ["In RPBE the reactant lies above the free molecule at this structure, so barriers and rates from that state mean little there."], "doubts": ["The barrier to getting through the layer from the gas has no estimate here, and may be what limits this step."], "run_times": ["a search for a fragment's layers with the learned potential PET-MAD (104 atoms): 2,762 s on 16 vCPUs (AMD EPYC).", "anneals by molecular dynamics, and relaxations with a learned potential, and not DFT (92 atoms): 118 s on one shared H100.", "relaxations with a learned potential, and not DFT (92 atoms): 1 s on one shared H100.", "rev-vdW-DF2 relaxation of a slab in our DFT code, 4 runs (92 atoms): 68 to 89 s each on 16 vCPUs (AMD EPYC).", "rev-vdW-DF2 single point on a slab in our DFT code, with a search for lower electronic states, 3 runs (92 to 96 atoms): 21 to 1,140 s each on 16 vCPUs (AMD EPYC, Intel Xeon).", "a search for a fragment's poses with the learned potential PET-MAD (68 atoms): 79 s on 16 vCPUs (AMD EPYC).", "a search for a step's saddles with the learned potential PET-MAD, 2 runs (68 to 96 atoms): 536 to 1,160 s each on 16 vCPUs (AMD EPYC).", "a search for a fragment's poses among spectators with the learned potential PET-MAD (96 atoms): 535 s on 16 vCPUs (Intel Xeon).", "rev-vdW-DF2 search for a saddle and its ends in our DFT code, with the learned potential PET-MAD choosing the steps (96 atoms): 1,210 s on 16 vCPUs (Intel Xeon).", "r²SCAN+rVV10 single point on a slab in our DFT code, with a search for lower electronic states, 2 runs (92 to 96 atoms): 132 to 139 s each on 16 vCPUs (AMD EPYC).", "optB88-vdW single point on a slab in our DFT code, with a search for lower electronic states, 2 runs (92 to 96 atoms): 37 to 41 s each on 16 vCPUs (AMD EPYC).", "RPBE single point on a slab in our DFT code, with a search for lower electronic states, 2 runs (92 to 96 atoms): 37 to 199 s each on 16 vCPUs (AMD EPYC, Intel Xeon).", "rev-vdW-DF2 force constants of an adsorbate by finite differences in our DFT code (96 atoms): 599 s on 16 vCPUs (Intel Xeon)."]}